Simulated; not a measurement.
{"formula": "NH4LiBeF4", "space_group": "Pna2_1", "property": "band gap under pressure", "method": {"name": "r²SCAN, from cells of slightly less and more volume with the shape and atoms relaxed, at 0 K", "program": "dft", "known_error": "In our tests of r²SCAN on nine mostly stiff crystals without moments, the gap's dE/d ln V was on average 1.0 eV from the measured one and its dE/dP 7 meV per GPa, though a soft crystal's error per GPa can be many times that."}, "notes": ["The remaining notes are on the crystal's structure and ground state.", "The gap in r²SCAN is typically 20 to 30% too narrow, by our tests."], "structure": {"cell": {"a": 8.693, "b": 8.954, "c": 5.108}, "sites": [["Li", "4a", 0.1906, 0.0856, 0], ["Be", "4a", 0.201, 0.9148, 0.5002], ["N", "4a", 0.0029, 0.7338, 0.0108], ["H", "4a", 0.002, 0.2321, 0.3202], ["H", "4a", 0.0103, 0.8254, 0.1298], ["H", "4a", 0.0953, 0.3245, 0.559], ["H", "4a", 0.0988, 0.6681, 0.0414], ["F", "4a", 0.0218, 0.909, 0.4978], ["F", "4a", 0.2395, 0.2698, 0.1224], ["F", "4a", 0.2421, 0.4322, 0.7123], ["F", "4a", 0.2454, 0.5529, 0.1609]], "relaxed_in": "r²SCAN", "starting_structure": "a calculated one from the Materials Cloud three-dimensional crystals database, as copied in the data set Massive Atomic Diversity"}, "values": {"gap_slope_with_pressure_meV_per_GPa": 142, "gap_slope_with_log_volume_eV": -5.12, "least_direct_gap_slope_with_log_volume_eV": -5.12, "hydrostatic_bulk_modulus_GPa": 36.0}, "ground_state": {"method": "r²SCAN", "program": "dft", "energy_above_hull_meV_per_atom": 0, "band_gap_eV": 7.65, "magnetic_order": "none"}, "notes_on_the_results": {"notes": ["With 2% less and more volume (steps of 0.02 in ln V), and the shape and atoms relaxed, the pressure changes by +0.76 and −0.68 GPa, which is a bulk modulus of 36.0 GPa. Each 1% of volume changes a by 0.34%, b by 0.43% and c by 0.23%.", "The r²SCAN gap changes by +103 meV when squeezed and by −102 meV when stretched, so dE/d ln V is −5.12 eV and dE/dP is 142.1 meV per GPa.", "The gap stays direct, so the least direct gap has nearly the same slope."]}, "run_times": {"this_property": ["r²SCAN relaxation in a fixed cell, 8 runs (44 atoms, 90 k-points): from 18 s (1 step) to 36 s (5 steps) on 16 vCPUs (AMD EPYC), summing to 3.9 min.", "r²SCAN single point with band energies, 3 runs (44 atoms, 24 k-points, bands at 46 k-points): 16 to 19 s each on 16 vCPUs (AMD EPYC), summing to 52 s.", "Together these used 75 vCPU-minutes."]}}